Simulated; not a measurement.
{"formula": "Mg3ZnO4", "space_group": "Cmmm", "property": "Seebeck coefficient against doping and temperature", "of": {"carriers": "electrons"}, "method": {"name": "Boltzmann equation at a constant relaxation time, on r²SCAN's bands with spin–orbit coupling", "program": "The DFT code and BoltzTraP2 26.3.1"}, "notes": ["BoltzTraP2 interpolated the bands from 606 k-points that symmetry leaves distinct, and misses further points near the edges by about 1 meV.", "Each mass is that of one parabolic band with as many electrons and the same conductivity or Seebeck coefficient.", "The values without an axis are for grains of all orientations side by side.", "While one sign of carrier conducts, the coefficient depends on how the relaxation time changes with energy, and not on its length. The second set of values has scattering in proportion to the density of states, which in doped crystals missed measurements by more, nearly always falling short, and sometimes had the wrong sign.", "The highest power factor is sought among the dopings of 10¹⁷ to 10²¹ per cm³ that give the coefficient the carriers' own sign, and leave the Fermi level within 0.5 eV of the gap.", "Doping only moves the Fermi level in the static crystal's bands, which is crude at 10²¹ per cm³. Phonon drag and polarons are left out, and whether the crystal can be so doped or so heated isn't calculated.", "The remaining notes are on the crystal's structure and ground state.", "The gap in r²SCAN is typically 20 to 30% too narrow, by our tests."], "caution": "Some of these results are doubtful; see the notes after them.", "structure": {"cell": {"a": 5.965, "b": 8.44, "c": 2.987}, "sites": [["Mg", "2a", 0, 0, 0], ["Mg", "4f", 0.25, 0.25, 0.5], ["Zn", "2b", 0.5, 0, 0], ["O", "4h", 0.2452, 0, 0.5], ["O", "4i", 0, 0.2473, 0]], "relaxed_in": "r²SCAN", "starting_structure": "a calculated one from the Alexandria database"}, "values": {"net_doping_per_cm3": [1e+18, 1e+19, 1e+20, 1e+21], "seebeck_coefficient_microvolt_per_K": {"300 K": [-352, -167, -47, null], "600 K": [-442, -249, -90, null], "900 K": [-496, -300, -127, null]}, "seebeck_coefficient_with_scattering_by_density_of_states_microvolt_per_K": {"300 K": [-303, -128, -28, null], "600 K": [-393, -203, -58, null], "900 K": [-445, -251, -86, null]}, "seebeck_coefficient_by_axis_microvolt_per_K": {"a": {"300 K": [-352, -167, -47, null], "600 K": [-442, -249, -90, null], "900 K": [-496, -300, -127, null]}, "b": {"300 K": [-352, -167, -47, null], "600 K": [-442, -249, -90, null], "900 K": [-496, -300, -127, null]}, "c": {"300 K": [-352, -167, -47, null], "600 K": [-442, -249, -91, null], "900 K": [-496, -300, -127, null]}}, "conductivity_over_relaxation_time_1e18_per_ohm_m_s": {"300 K": [0.083, 0.82, 7.7, null], "600 K": [0.081, 0.8, 7.6, null], "900 K": [0.078, 0.78, 7.4, null]}, "conductivity_over_relaxation_time_by_axis_1e18_per_ohm_m_s": {"a": {"300 K": [0.084, 0.83, 7.8, null], "600 K": [0.082, 0.81, 7.7, null], "900 K": [0.079, 0.79, 7.5, null]}, "b": {"300 K": [0.082, 0.82, 7.6, null], "600 K": [0.08, 0.79, 7.5, null], "900 K": [0.078, 0.77, 7.4, null]}, "c": {"300 K": [0.083, 0.82, 7.6, null], "600 K": [0.08, 0.8, 7.5, null], "900 K": [0.078, 0.77, 7.4, null]}}, "fermi_level_above_the_conduction_band_bottom_eV": {"300 K": [-0.04, 0.04, 0.22, null], "600 K": [-0.13, 0.0, 0.21, null], "900 K": [-0.25, -0.06, 0.2, null]}, "conductivity_mass_in_electron_masses": {"300 K": [0.34, 0.34, 0.37, null], "600 K": [0.35, 0.35, 0.37, null], "900 K": [0.36, 0.36, 0.38, null]}, "seebeck_mass_in_electron_masses": {"300 K": [0.33, 0.33, 0.34, null], "600 K": [0.34, 0.34, 0.34, null], "900 K": [0.34, 0.34, 0.35, null]}, "highest_power_factor_over_relaxation_time_1e10_W_per_m_K2_s": {"300 K": 2.4, "600 K": 6.6, "900 K": 12}, "doping_at_that_power_factor_per_cm3": {"300 K": 2e+19, "600 K": 5e+19, "900 K": 9e+19}, "seebeck_coefficient_at_that_power_factor_microvolt_per_K": {"300 K": -131, "600 K": -133, "900 K": -134}, "gap_of_these_bands_eV": 4.21}, "ground_state": {"method": "r²SCAN", "program": "dft", "energy_above_hull_meV_per_atom": 24, "magnetic_order": "none"}, "notes_on_the_results": {"notes": ["The bands have a gap of 4.21 eV, against a gap of 4.21 eV without spin–orbit coupling.", "Within 0.3 eV of their bottom, the conduction bands have minima at Γ (one valley).", "A null Seebeck coefficient at one doping is where the Fermi level would lie over 0.5 eV beyond the gap, which wasn't calculated."], "on_the_method": {"known_error": "In our only tests with gaps over 1 eV in r²SCAN, on three oxides and TiCoSb, whose gaps reach 2.2 eV, it fell short of all 14 measured coefficients, typically by a third."}}, "run_times": {"this_property": ["r²SCAN+SOC single point with band energies, 3 runs (8 atoms, 120 k-points): from 12 s (bands at 100 k-points) to 16 s (bands at 255 k-points) on 16 vCPUs (AMD EPYC), summing to 41 s.", "BoltzTraP2, band interpolation and Boltzmann transport (8 atoms, 8 bands, 606 irreducible k-points): 8 s on 4 vCPUs (Intel Xeon).", "BoltzTraP2, band interpolation and search for valleys (8 atoms, 8 bands, 606 irreducible k-points): 5 s on 4 vCPUs (Intel Xeon).", "Together these used 12 vCPU-minutes."]}}